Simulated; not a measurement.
{"formula": "Rb2LiGaAs2", "space_group": "Ibam", "property": "Bader charges", "method": {"name": "r²SCAN+rVV10, with Bader's analysis of the density", "program": "our DFT code", "known_error": "In our tests on over 100 crystals, our DFT code's and VASP's mean charges of an element differed by 0.01 e in the median, and by about 0.3 e at most, in perchlorates, where our DFT code's match a calculation with all the electrons."}, "notes": ["A Bader charge is not an oxidation state: in a salt it's usually smaller, and in an alloy it also counts how the atoms share the space.", "Our own script averages the atoms' charges, and gives any maximum of the density on a bond between two like atoms of a non-metal or metalloid to those atoms.", "The remaining notes are on the crystal's structure and ground state.", "The gap in r²SCAN+rVV10 is typically 20 to 30% too narrow, by our tests."], "structure": {"cell": {"a": 6.392, "b": 15.546, "c": 6.399}, "sites": [["Rb", "8j", 0.232, 0.1723, 0], ["Li", "4a", 0, 0, 0.25], ["Ga", "4b", 0.5, 0, 0.25], ["As", "8j", 0.2234, 0.4129, 0]], "relaxed_in": "r²SCAN+rVV10", "starting_structure": "a calculated one, made by putting other elements into a structure from the Materials Project or the Crystallography Open Database and relaxing it with the learned potential PET-OMat"}, "values": {"mean_charges_e": {"Rb": 0.72, "Li": 0.87, "Ga": 0.62, "As": -1.47}, "mean_basin_volumes_Å3": {"Rb": 29.3, "Li": 4.0, "Ga": 16.2, "As": 40.1}}, "ground_state": {"method": "r²SCAN+rVV10", "program": "our DFT code", "energy_above_hull_meV_per_atom": 0, "magnetic_order": "none"}, "run_times": {"this_property": ["Our DFT code, r²SCAN+rVV10 single point with Bader charges (12 atoms, 120 k-points): 33 s on 4 vCPUs (AMD EPYC)."]}}